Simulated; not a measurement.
{"formula": "ZnCrPa2O8", "space_group": "C2/m", "property": "altermagnetism and spin splitting", "method": {"name": "r²SCAN", "program": "dft", "known_error": "Its classing of a given order agreed with a second analysis for all 137 antiferromagnets in our tests, so it is as sure as the calculated order and structure."}, "notes": ["These values belong to the calculated collinear order, which may well not be the real one, and another order would have others.", "In the calculated order, spins are opposed in all of the Cr–Cr pairs at 4.57 Å and in none at 6.30 Å. The real crystal's pattern can be another.", "The values leave out spin–orbit coupling.", "The remaining notes are on the crystal's structure and ground state.", "Few compounds of Pa have been made, so a missing competing phase is likelier than usual.", "r²SCAN can choose the wrong magnetic order, or give one to a crystal that really has none."], "caution": "The crystal's structure or ground state is in some doubt; see the notes after the results.", "structure": {"cell": {"a": 6.3, "b": 6.611, "c": 7.166, "beta": 91.76}, "sites": [["Zn", "2a", 0, 0, 0], ["Cr", "2c", 0, 0, 0.5], ["Pa", "4i", 0.4643, 0, 0.7486], ["O", "4i", 0.2889, 0, 0.4768], ["O", "4i", 0.2969, 0, 0.0203], ["O", "8j", 0.0314, 0.1908, 0.7123]], "relaxed_in": "r²SCAN", "starting_structure": "a calculated one from the Alexandria database"}, "values": {"is_altermagnet": false, "largest_spin_moment_within_a_sphere_μB": 1.65}, "ground_state": {"method": "r²SCAN", "program": "dft", "energy_above_hull_meV_per_atom": 151, "magnetic_order": "antiferromagnetic"}, "notes_on_the_results": {"notes": ["It isn't an altermagnet, since a translation takes one spin's atoms to the other's, which makes the two spins' bands the same at every k-point. None of the orders that were searched is one.", "The remaining notes are on the crystal's structure and ground state.", "Without a U, the gap in r²SCAN of a compound with moments on an open d shell can be several times too narrow."]}}